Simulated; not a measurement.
{"formula": "Se", "space_group": "P3_221", "property": "relaxed structure and ground state", "method": {"name": "revPBE", "program": "dft", "in_general": "The crystal is relaxed with density functional theory in a plane-wave PAW code, using revPBE, a GGA functional, with spin. DFT starts from a learned potential's guess (PET-MAD or PET-OMat) where that lies near the starting structure, and from the starting structure too where the guess goes far. A few collinear magnetic orders are tried wherever a moment survives, and the relaxation keeps the starting symmetry unless such an order lowers it. All this is at 0 K, for perfectly ordered crystals, without zero-point energy, spin–orbit coupling, a Hubbard U or long-range dispersion forces."}, "caution": "Some of these results are doubtful; see the notes after them.", "values": {"volume_Å3_per_atom": 63.56, "density_g_per_cm3": 2.06, "formation_energy_eV_per_atom": 0.0, "band_gap_eV": 1.9, "least_direct_gap_eV": 2.02, "magnetic_order": "none"}, "structure": {"cell": {"a": 6.64, "c": 4.993}, "sites": [["Se", "3a", 0.1469, 0, "2/3"]], "relaxed_in": "revPBE", "starting_structure": "a measured one from the Crystallography Open Database", "before_relaxation": {"space_group": "P3_221", "cell": {"a": 4.355, "c": 4.949}, "sites": [["Se", "3a", 0.217, 0, "2/3"]]}}, "measured": ["The calculation began from the structure of COD 9008579 (Wyckoff, Crystal Structures, volume 1, 1963)."], "notes_on_the_results": {"notes": ["Relaxed Se: space group P3_221, 3 atoms in the primitive cell, 63.56 Å³ per atom, 2.06 g/cm³", "Neighbours: Se has 2 Se at 2.37 Å (104° apart).", "The strongest bonds, judged by their lengths, form chains, and the shortest contact between those is Se–Se at 5.50 Å.", "DFT ends in this structure from a learned potential's guess, which lay near the starting structure.", "Formation energy: 0.000 eV per atom, from trigonal Se (space group P3_121).", "Magnetism: no moments survive from a start with parallel spins.", "Band gap (revPBE): 1.90 eV, indirect, from a point near k = (0.33, 0.33, 0.33) to H. At their nearest, the two edges' k-points lie 0.21 Å⁻¹ apart. The least direct gap is 2.02 eV, at a point near k = (0.33, 0.33, 0.44). Here k is in the reciprocal axes of the conventional cell."], "on_the_method": {"caveats": ["Its layers, chains or molecules are all but unbound in this functional, so its volume probably depends on where the relaxation stopped."]}}, "run_times": {"this_calculation": ["revPBE single point (3 atoms, 5×5×5 k-mesh, spin-polarised): 5 s on 4 vCPUs (Intel Xeon).", "revPBE relaxation, 3 runs (3 atoms): from 5 s (60 k-points, 2 steps) to 47 s (5×5×5 k-mesh, 20 steps) on 4 vCPUs (Intel Xeon), summing to 68 s.", "revPBE single point with band energies, 2 runs (3 atoms, 60 k-points): 5 s (bands at 23 k-points) and 9 s (bands at 70 k-points) on 4 vCPUs (Intel Xeon).", "Together these used 5.8 vCPU-minutes."]}}